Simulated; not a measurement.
{"formula": "Y3CoPd", "space_group": "C2/m", "property": "relaxed structure and formation energy", "method": {"name": "r²SCAN", "program": "dft", "known_error": "On magnetic metals in our tests, it missed measured formation enthalpies by 0.08 eV per atom and volumes by 2% on average. Its competing phases and elements may have used any of our builds. Put on one zero, their energies agreed within 0.13 meV per atom in nine of ten, but about one magnetic run in fifty ended in another state."}, "notes": ["A learned potential took the relaxation's first steps, and DFT finished it. No distortion of lower symmetry was looked for, except any that an order of spins or orbitals brings, so the crystal may be unstable against one.", "The hull is built from a list of measured and predicted phases of these elements, in the same method. Most of those were relaxed by a learned potential and then loosely by DFT, which in a few left the potential's cell as it was.", "In our tests the cohesive energies of 22 transition metals missed by 0.4 eV per atom on average, and a compound carries its elements' errors in proportion.", "The states at the Fermi level are averaged over about 0.1 eV.", "A label such as Y1 counts that element's sites, in the structure's order.", "The formation energy is relative to hcp Y (ferromagnetic in r²SCAN, unlike the real metal; the moments lower that metal by about 40 meV per Y atom), ferromagnetic fcc Co (lower in r²SCAN than its usual form) and fcc Pd (ferromagnetic in r²SCAN, unlike the real metal; the moments lower that metal by about 10 meV per Pd atom).", "Our list of phases has no other structure of this formula, so none was compared.", "r²SCAN puts the magnetic metals Cr, Fe and Co too low in energy beside many of their compounds, so one that has been made can seem unstable, most of all where that element is among its competing phases. In our tests, the formation energies of CoSb, Co₂P, Zr₂Co, HfCo₂, FeGe, FeSi and Cr₃Si lay about 0.1 to 0.2 eV per atom above measured ones, but those of Pt's alloys with Cr or Fe (CrPt₃, FePt, FePt₃ and Fe₃Pt) lay about as far below.", "r²SCAN can give a metal moments that are too large, or that the real one lacks, and can choose the wrong order."], "values": {"formation_energy_eV_per_atom": -0.327, "energy_above_hull_meV_per_atom": 96, "cohesive_energy_eV_per_atom": 4.56, "band_gap_eV": 0.0, "states_at_fermi_level_per_eV_per_atom": 0.96, "unenhanced_sommerfeld_coefficient_mJ_per_K2_per_mol_of_atoms": 2.27, "density_g_per_cm3": 6.08, "volume_Å3_per_atom": 23.6, "magnetic_order": "antiferromagnetic", "kind_of_order_is_decided_in_this_method": true, "net_moment_μB_per_formula_unit": 0.0, "dimensions_of_bonding": 3, "is_polar": false, "nearest_neighbours_Å": {"Co–Co": 2.22, "Y–Co": 2.73, "Pd–Pd": 2.78}, "neighbours": {"Y1": "2 Co at 2.73 Å, 2 Pd at 2.85 Å and 9 Y at 3.40 to 3.63 Å", "Y2": "2 Co at 2.90 Å, 4 Pd (2 at 3.14 and 2 at 3.28 Å) and 5 Y at 3.52 to 3.62 Å", "Y3": "4 Co (2 at 2.86 and 2 at 3.55 Å), 2 Pd at 3.02 Å and 5 Y at 3.40 to 3.63 Å", "Co": "1 Co at 2.22 Å and 8 Y (6 at 2.73 to 2.90 and 2 at 3.55 Å)", "Pd": "1 Pd at 2.78 Å and 8 Y at 2.85 to 3.28 Å"}, "lowest_mixture_of_other_formulas": [{"formula": "YCo", "space_group": "R-3m", "share_of_atoms": 0.4, "formation_energy_eV_per_atom": -0.116, "structure_is_from": "the Materials Project"}, {"formula": "Y3Pd", "space_group": "Pnma", "share_of_atoms": 0.4, "formation_energy_eV_per_atom": -0.481, "structure_is_from": "the Materials Project"}, {"formula": "YPd", "space_group": "Cmcm", "share_of_atoms": 0.2, "formation_energy_eV_per_atom": -0.921, "structure_is_from": "the Materials Project"}], "energy_above_that_mixture_meV_per_atom": 96}, "structure": {"cell": {"a": 10.148, "b": 6.284, "c": 8.125, "beta": 114.33}, "sites": [["Y", "4i", 0.0099, 0, 0.2281], ["Y", "4i", 0.2998, 0, 0.6584], ["Y", "4i", 0.3151, 0, 0.1511], ["Co", "4g", 0, 0.3236, 0], ["Pd", "4h", 0, 0.2787, 0.5]], "relaxed_in": "r²SCAN", "before_relaxation": {"source": "a calculated one from the Alexandria database", "space_group": "C2/m", "cell": {"a": 10.081, "b": 6.183, "c": 8.292, "beta": 115.11}, "sites": [["Y", "4i", 0.0115, 0, 0.2222], ["Y", "4i", 0.2967, 0, 0.6597], ["Y", "4i", 0.3146, 0, 0.1476], ["Co", "4g", 0, 0.3163, 0], ["Pd", "4h", 0, 0.2739, 0.5]]}}, "run_times": {"relaxation_and_ground_state": ["The learned potential PET-OMat, first guess at the structure, which DFT may not use (10 atoms): 13 s on 4 vCPUs (AMD EPYC).", "r²SCAN single point, 2 runs (10 atoms): 25 s (192 k-points, light settings) and 51 s (48 k-points, spin-polarised) on 4 vCPUs (Intel Xeon).", "r²SCAN single point, 14 runs (spin-polarised): from 28 s (10 atoms, 192 k-points, light settings) to 2.4 min (20 atoms, 108 k-points, light settings) on 16 vCPUs (Intel Xeon), summing to 18 min.", "r²SCAN relaxation, 2 runs (spin-polarised): 2.2 min (20 atoms, 192 k-points, 4 steps) and 2.6 min (10 atoms, 196 k-points, 9 steps) on 16 vCPUs (Intel Xeon).", "r²SCAN single point, 2 runs (spin-polarised, light settings): 1.9 min (20 atoms, 96 k-points) and 5.0 min (40 atoms, 48 k-points) on 16 vCPUs (Intel Xeon).", "r²SCAN single point with band energies (20 atoms, 192 k-points, bands at 181 k-points, spin-polarised): 4.3 min on 16 vCPUs (Intel Xeon).", "Together these used 9.2 vCPU-hours."]}}